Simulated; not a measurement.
{"material": "amorphous Si₇₀Zn₂₄Al₆ oxide", "nominal_atomic_percent": {"Al": 2.2, "O": 63.37, "Si": 25.64, "Zn": 8.79}, "how_its_cells_were_made": "The learned potential PET-MAD-S 1.6 cooled 6 melts of about 101 atoms (starting temperature 3900 to 4200 K) at 85 to 93 K/ps, with its pressure corrected to DFT's, to 45% of their starting temperature, and then to 300 K in a few ps. VASP, in r²SCAN+rVV10 without spin, then relaxed each glass's atoms and volume at 0 K. Springs kept the hot anions from pairing. So fast a quench leaves more disorder than a real glass has, and the composition may really crystallise or unmix.", "cell": "Number 2 of 6. One cell's values scatter about the glass's.", "atoms_in_the_cell": {"Al": 2, "O": 64, "Si": 26, "Zn": 9}, "structure": {"method": "A learned potential's quench, last relaxed in r²SCAN+rVV10 by our DFT code.", "cubic_cell_side_angstrom": 11.306, "positions_angstrom": {"Al": [[4.88, 1.07, 0.7], [9.84, 1.73, 10.39]], "O": [[9.76, 3.25, 9.55], [10.34, 7.62, 11.29], [7.4, 5.22, 4.59], [7.54, 9.43, 5.78], [8.7, 7.32, 5.05], [5.0, 4.06, 8.13], [10.59, 3.31, 2.95], [5.5, 9.72, 4.04], [5.67, 6.56, 9.2], [4.0, 10.62, 8.67], [1.09, 6.0, 10.78], [8.31, 0.8, 10.6], [6.06, 8.93, 8.5], [9.03, 8.19, 7.42], [1.52, 6.31, 6.42], [2.3, 9.89, 6.58], [9.53, 10.07, 2.14], [7.65, 4.64, 8.72], [6.58, 7.07, 6.79], [10.89, 10.68, 7.17], [1.4, 10.21, 9.03], [4.02, 7.62, 7.39], [1.12, 2.87, 10.65], [9.51, 5.73, 3.08], [10.34, 1.37, 0.74], [9.31, 0.17, 4.49], [6.26, 6.71, 0.43], [5.25, 10.49, 6.5], [7.91, 1.35, 2.61], [2.16, 0.95, 7.68], [4.74, 6.74, 2.57], [8.29, 3.8, 1.69], [3.72, 6.23, 10.96], [9.9, 5.87, 9.61], [0.09, 0.41, 3.0], [1.19, 3.23, 7.24], [8.27, 2.67, 4.87], [3.87, 5.07, 5.86], [5.74, 0.15, 10.8], [6.8, 0.52, 4.9], [4.55, 0.02, 2.07], [6.16, 2.25, 0.93], [10.91, 0.9, 9.28], [10.41, 4.97, 0.8], [6.73, 0.05, 8.46], [10.99, 9.65, 4.57], [2.21, 6.83, 1.71], [6.26, 3.26, 3.33], [3.64, 2.55, 6.33], [2.53, 4.3, 1.02], [1.51, 1.97, 1.74], [10.22, 9.69, 9.67], [9.85, 4.71, 7.26], [3.37, 8.98, 2.78], [7.33, 7.19, 2.8], [5.71, 4.46, 10.58], [6.02, 3.47, 5.94], [5.74, 8.98, 1.62], [6.62, 2.36, 9.38], [1.48, 4.38, 4.75], [0.84, 10.76, 0.66], [2.75, 6.84, 4.28], [3.55, 1.97, 0.1], [1.43, 1.45, 5.19]], "Si": [[0.42, 0.78, 1.43], [7.88, 7.88, 6.33], [6.04, 7.4, 1.86], [6.26, 3.89, 9.17], [2.44, 5.57, 5.27], [9.27, 4.55, 8.72], [10.3, 10.62, 3.46], [6.82, 0.85, 9.87], [10.79, 6.09, 11.03], [5.5, 10.38, 8.09], [2.11, 2.1, 6.52], [2.55, 10.7, 7.99], [2.24, 2.79, 0.46], [5.29, 6.01, 10.65], [3.25, 7.36, 2.83], [8.25, 6.36, 3.83], [5.47, 7.52, 7.94], [7.11, 2.75, 2.05], [2.38, 5.8, 0.45], [4.75, 9.85, 2.59], [6.26, 10.36, 5.28], [11.15, 10.68, 8.78], [8.1, 1.19, 4.25], [6.99, 3.7, 4.71], [4.6, 3.82, 6.58], [9.76, 4.39, 2.17]], "Zn": [[8.7, 0.2, 1.15], [0.21, 4.79, 6.48], [9.75, 9.61, 6.15], [9.61, 7.92, 9.26], [2.39, 7.99, 6.64], [0.88, 2.76, 3.73], [0.74, 2.52, 8.91], [10.99, 9.36, 0.31], [0.91, 10.9, 5.57]]}}, "density": {"method": "The volume that VASP's r²SCAN+rVV10 gave after the learned potential's quench.", "known_error": "It was 4% from the measured density (root mean square) in 45 oxide glasses and dense films.", "g_per_cm3": 2.75}, "thermal_conductivity": {"method": "Calculated by the harmonic theory of Allen and Feldman, in r²SCAN+rVV10 without spin, by our plane-wave PAW DFT code. That relaxed the cell's atoms again at its volume, to 0.003 eV/Å, and found its force constants by perturbation theory, at 500 eV and Γ. They were interpolated to 4×4×4 wavevectors, with the long-ranged forces of the Born charges. A mode's diffusivity sums its couplings to the others by the heat flux, and we gave that sum's delta function a Gaussian's standard deviation of 1.4 meV, which is four spacings of the lower half of the modes. The modes have Bose–Einstein statistics, and the structure is frozen at every temperature. Anharmonicity, the long free paths of sound waves, any electrons' heat and a film's interfaces are left out.", "known_error": "It usually reads low, and it failed its check on films. For about 55 bulk oxide glasses at room temperature, it gave a median 0.8 of the measured value, and 0.65 to 1.1 for eight in ten. About a quarter of those were measured as diffusivities, which we multiplied by our own heat capacities. For 19 oxide and nitride films the median was 0.8 too, but that range was 0.5 to 1.6, and it predicted the changes between one laboratory's films no better than assuming none. In–Zn and In–Ga–Zn oxides read 0.45 to 0.75, and no oxide of Hf or Zr could be checked. Other temperatures are nearly unchecked, and the cold values can be much lower still, as Si₃N₄'s was at 100 K.", "at_300_k_w_per_m_k": 0.793, "along_x_y_and_z_at_300_k_w_per_m_k": [0.749, 0.831, 0.799], "by_temperature_w_per_m_k": {"100 K": 0.427, "150 K": 0.573, "200 K": 0.672, "250 K": 0.741, "300 K": 0.793, "400 K": 0.865, "500 K": 0.909, "600 K": 0.939}}, "dielectric_response": {"method": "Perturbation theory in r²SCAN+rVV10 by our DFT code, on a shifted 2×2×2 mesh, with the ions' part from the harmonic modes at Γ. One soft mode can dominate that part in a cell.", "known_error": "These weren't themselves checked against measurements. In 356 oxide cells both constants were a median 2% above those of a method in VASP, whose static constant erred by about 25% against measured oxides. That one was 1.6 to 1.8 times too high for five of nine films with much La or Zr, and only 0.4 to 0.6 of the four highest measured constants, those of Nb₂O₅, SrTa₂O₆, LaLuO₃ and a bismuth borate.", "electronic_dielectric_constant": 2.38, "static_dielectric_constant": 6.77, "mean_born_charges_e": {"Al": 2.72, "O": -1.66, "Si": 3.18, "Zn": 2.0}}, "run_times": ["r²SCAN+rVV10 relaxation, perturbation theory with a field and Allen–Feldman sums in our DFT code (101 atoms): 542 s on 16 vCPUs (AMD EPYC)."]}